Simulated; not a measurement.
{"material": "C49-TiSi₂ on AlAs(001)", "family": "semiconductors under one contact", "design": {"semiconductor": "AlAs", "face": "(001)", "contact": "C49-TiSi2"}, "name": "C49-TiSi₂ on AlAs(001)", "semiconductor": "AlAs", "semiconductor_face": "(001)", "contact": "C49-TiSi2", "contact_structure": "C49", "contact_space_group": "Cmcm", "spin": "none, so any magnetic order is left out", "terminating_element": null, "segregated_element": null, "method": "Periodic cells of alternating semiconductor and contact, each with two interfaces and its own orientation of the contact, which takes the strain. The learned potential PET-MAD chose each cell's endings and arrangement. Our DFT code then relaxed all but the semiconductor's middle in r²SCAN (PAW, 480 eV). A barrier joins r²SCAN's Fermi level to the bulk's HSE06 band edges through the electrostatic potential in that middle, with spin–orbit coupling in the valence edge. It and the interface energy are means of the cell's two interfaces. The interface energy is against the bulk semiconductor and the strained contact, whose strain energy is the learned potential's, at the chemical potentials given, which are in the middle of any range that is left free, and against the pure element for any added atoms. That with no reservoir has each cell at the potentials that favour it least, of those that the two crystals allow. A relaxation has settled once its forces are under 0.12 eV/Å and the next step promises under 0.03 eV, or once they are under 0.35 eV/Å and two steps have gained under 0.03 eV.", "check_against_measurements": {"summary": "The calculated electron barriers were compared with 84 published values, for cleanly laid metals and a few silicides on 16 semiconductors, and their difference between two semiconductors under one contact was 0.42 eV off (root mean square), or 0.38 eV without two partly finished cases. Diamond, SiC, GaN and ZnO were then set aside, as their barriers had been 0.6 to 1.2 eV off in separate checks of changing the contact, and on the other eleven it was 0.30 eV off, against 0.58 eV for predicting none, with barriers that were 0.16 eV too low on average, and nearly 0.4 eV on ZnS, ZnTe and CdTe. The difference between two contacts on one III–V crystal was worse than predicting none, and so was that between two nitrides or other such compounds on Si or Ge. On Ge, counting a later comparison, six of the seven contacts that were calculated under 0.35 eV measure 0.49 to 0.60. The ordered alloys, InAs, GaSb, AlSb, AlP, BP, BAs, BeTe, CdSe, the polar faces of CdS, compound contacts on any of these but Si and Ge, hole barriers, interface energies and the effect of changing the face are unchecked.", "properties": {"electron barrier": {"bar": "missed, with an error in a change of 0.42 eV, against a bar of 0.40 and 1.50 for predicting no change, once two partly finished cases are counted", "least_change_taken_as_resolved": "0.45 eV"}}, "failed": {"a barrier's change between two contacts on one III–V crystal": "an error in a change of 0.22 eV, against a bar of 0.40 and 0.17 for predicting no change", "a barrier's change between two nitrides or other such compounds on Si or Ge": "an error in a change of 0.36 eV, against a bar of 0.40 and 0.26 for predicting no change"}}, "notes": ["with one cell, the barrier is that of the arrangement found, and another search could give a different one", "arsenic's chemical potential is against its layers as r²SCAN relaxed them, which lie much further apart than in grey arsenic", "every interface is clean and at 0 K; the search lets the outer 3 to 4 Å of each crystal mix, which for a reactive metal can take up most or all of the contact, as that may be only 11 Å thick", "the search is short and can miss the lowest arrangement, and the barriers have no image lowering or band bending", "the k-mesh is shifted to leave out the zone's centre, so states at a band's very edge aren't sampled; a negative barrier means that the Fermi level lies in the band, and its size is rough", "VASP supplied the band edges' small steps from the k-mesh to the true extrema, and the spin–orbit shift"], "caution": "Some of these results are doubtful; see the notes after them.", "electron_barrier_eV": 1.04, "hole_barrier_eV": 0.96, "hse06_band_gap_eV": 1.99, "interface_energy_J_per_m2": 0.81, "interface_energy_with_no_reservoir_J_per_m2": 1.66, "values_are": "means over the cells", "cells_without_a_result": 0, "barrier_standard_error_eV": 0.14, "barrier_standard_error_is": "from the 0.14 eV by which such a contact's cells usually scatter", "chemical_potentials_against_the_elements_eV": {"Al": -0.63, "As": -0.63, "Ti": -0.83, "Si": -0.41}, "cells": [{"contact_face": "(010)", "contact_strains_percent": [1.8, 0.7], "area_angstrom2": 64.4, "formula": "Al32As37Si51Ti30", "electron_barrier_eV": 1.04, "hole_barrier_eV": 0.96, "interface_energy_J_per_m2": 0.81, "rough_electron_barriers_at_the_semiconductors_upper_and_lower_faces_from_the_field_in_its_middle_eV": [1.1, 0.97], "k_mesh": [4, 4, 1], "largest_force_eV_per_angstrom": 0.068, "relaxation_settled": true, "thickest_mixed_layer_angstrom": 0.0, "contact_atoms": 81, "contact_atoms_over_3.6_angstrom_from_the_semiconductors": 51, "structure_from_the_learned_potential": {"lattice_angstrom": [[8.028, 0.0, 0.0], [0.0, 8.028, 0.0], [-0.4, -1.213, 42.995]], "species": ["Si", "Si", "Si", "Si", "Si", "Si", "Si", "Si", "Si", "Si", "Ti", "Ti", "Ti", "Ti", "Ti", "Si", "As", "As", "As", "As", "Al", "Al", "Al", "Al", "As", "As", "As", "As", "Al", "Al", "Al", "Al", "As", "As", "As", "As", "Al", "Al", "Al", "Al", "As", "As", "As", "As", "Al", "Al", "Al", "Al", "As", "As", "As", "As", "Al", "Al", "Al", "Al", "As", "As", "As", "As", "Al", "Al", "Al", "Al", "As", "As", "As", "As", "Al", "Al", "Al", "Al", "As", "As", "As", "As", "Al", "Al", "Al", "Al", "As", "As", "As", "As", "As", "Ti", "Ti", "Ti", "Ti", "Ti", "Si", "Si", "Si", "Si", "Si", "Si", "Si", "Si", "Si", "Si", "Ti", "Ti", "Ti", "Ti", "Ti", "Si", "Si", "Si", "Si", "Si", "Si", "Si", "Si", "Si", "Si", "Ti", "Ti", "Ti", "Ti", "Ti", "Si", "Si", "Si", "Si", "Si", "Si", "Si", "Si", "Si", "Si", "Ti", "Ti", "Ti", "Ti", "Ti", "Si", "Si", "Si", "Si", "Si", "Si", "Si", "Si", "Si", "Si", "Ti", "Ti", "Ti", "Ti", "Ti"], "cartesian_positions_angstrom": [[1.996, 4.017, -14.786], [2.793, 6.428, -14.747], [0.381, 7.237, -14.741], [1.2, 1.605, -14.747], [3.613, 0.799, -14.739], [5.196, 5.62, -14.735], [4.419, 3.21, -14.732], [7.6, 4.822, -14.734], [6.824, 2.416, -14.733], [6.011, 8.03, -14.705], [3.558, 4.806, -12.801], [0.439, 3.22, -12.798], [1.998, 8.027, -12.772], [6.783, 6.416, -12.712], [5.246, 1.61, -12.708], [6.014, 4.015, -12.224], [1.088, 5.622, -11.871], [2.905, 2.404, -11.876], [7.752, 0.936, -11.603], [4.276, 7.087, -11.606], [5.981, 1.96, -10.072], [6.048, 6.061, -10.079], [1.596, 1.964, -9.91], [2.412, 6.059, -9.913], [6.021, 4.012, -8.625], [6.021, 8.023, -8.513], [2.006, 4.013, -8.53], [2.006, 8.026, -8.502], [4.029, 3.955, -7.124], [8.012, 4.072, -7.125], [4.038, -0.005, -7.086], [8.001, 8.031, -7.085], [4.011, 5.985, -5.704], [4.023, 1.989, -5.667], [8.018, 6.037, -5.667], [8.031, 2.041, -5.704], [6.021, 2.007, -4.257], [6.021, 6.021, -4.257], [2.007, 2.007, -4.257], [2.007, 6.021, -4.257], [6.021, 4.014, -2.838], [6.021, 0.0, -2.838], [2.007, 4.014, -2.838], [2.007, 0.0, -2.838], [0.0, 0.0, -1.419], [0.0, 4.014, -1.419], [4.014, 0.0, -1.419], [4.014, 4.014, -1.419], [0.0, 2.007, 0.0], [0.0, 6.021, 0.0], [4.014, 2.007, 0.0], [4.014, 6.021, 0.0], [2.007, 6.021, 1.419], [2.007, 2.007, 1.419], [6.021, 6.021, 1.419], [6.021, 2.007, 1.419], [2.007, 0.0, 2.838], [2.007, 4.014, 2.838], [6.021, 0.0, 2.838], [6.021, 4.014, 2.838], [4.014, 4.014, 4.257], [4.014, 0.0, 4.257], [8.028, 4.014, 4.257], [8.028, 0.0, 4.257], [4.013, 6.02, 5.704], [4.013, 2.006, 5.683], [8.026, 6.02, 5.637], [8.026, 2.007, 5.708], [1.961, 6.093, 7.088], [6.064, 5.949, 7.09], [2.024, 2.118, 7.124], [6.001, 1.9, 7.124], [2.174, 0.095, 8.503], [5.846, 3.92, 8.506], [1.82, 4.141, 8.566], [6.202, 7.902, 8.564], [4.147, 7.373, 9.84], [3.871, 4.679, 9.846], [0.246, 0.073, 9.988], [7.775, 3.938, 9.988], [8.023, 2.006, 11.604], [1.471, 6.796, 11.85], [6.539, 5.235, 11.852], [3.235, 3.559, 11.938], [4.781, 0.448, 11.937], [4.005, 6.017, 12.69], [2.382, 1.188, 12.782], [5.627, 2.82, 12.783], [7.18, 7.606, 12.812], [0.825, 4.429, 12.814], [3.194, 7.62, 14.747], [4.815, 4.415, 14.747], [1.594, 2.802, 14.77], [0.783, 0.399, 14.773], [6.416, 1.207, 14.771], [7.224, 3.606, 14.774], [5.603, 6.808, 14.77], [2.404, 5.224, 14.772], [8.018, 6.019, 14.782], [4.003, 2.002, 14.78], [3.206, 3.613, 16.746], [6.408, 5.209, 16.761], [4.802, 0.388, 16.746], [1.6, 6.821, 16.761], [8.018, 2.001, 16.77], [5.607, 2.802, 17.343], [0.794, 4.412, 17.343], [7.213, 7.618, 17.344], [4.004, 6.015, 17.35], [2.4, 1.2, 17.343], [4.808, 4.408, 18.925], [8.019, 6.014, 18.925], [6.412, 1.197, 18.923], [3.201, 7.622, 18.926], [1.598, 2.805, 18.922], [7.216, 3.607, 19.527], [2.4, 5.212, 19.527], [0.794, 0.396, 19.527], [5.609, 6.819, 19.528], [4.004, 2.002, 19.525], [6.412, 5.214, 21.494], [1.596, 6.82, 21.494], [8.018, 2.003, 21.494], [4.807, 0.398, 21.494], [3.202, 3.609, 21.495], [5.609, 2.804, 21.52], [0.793, 4.41, 21.521], [7.215, 7.621, 21.521], [4.004, 6.016, 21.522], [2.398, 1.2, 21.521], [4.807, 4.406, 23.488], [8.018, 6.012, 23.487], [6.413, 1.198, 23.488], [3.202, 7.62, 23.487], [1.596, 2.802, 23.49], [7.214, 3.604, 24.098], [2.399, 5.212, 24.1], [0.793, 0.393, 24.099], [5.61, 6.816, 24.094], [4.005, 2.001, 24.098], [6.408, 5.209, 25.674], [1.596, 6.816, 25.68], [8.019, 1.998, 25.676], [4.813, 0.395, 25.673], [3.203, 3.606, 25.678], [0.789, 4.418, 26.253], [4.009, 6.023, 26.257], [2.406, 1.187, 26.254], [7.212, 7.611, 26.256], [5.611, 2.802, 26.268]]}, "structure_relaxed_in_r2scan": {"lattice_angstrom": [[8.028, 0.0, 0.0], [0.0, 8.028, 0.0], [-0.407, -1.211, 42.975]], "species": ["Si", "Si", "Si", "Si", "Si", "Si", "Si", "Si", "Si", "Si", "Ti", "Ti", "Ti", "Ti", "Ti", "Si", "As", "As", "As", "As", "Al", "Al", "Al", "Al", "As", "As", "As", "As", "Al", "Al", "Al", "Al", "As", "As", "As", "As", "Al", "Al", "Al", "Al", "As", "As", "As", "As", "Al", "Al", "Al", "Al", "As", "As", "As", "As", "Al", "Al", "Al", "Al", "As", "As", "As", "As", "Al", "Al", "Al", "Al", "As", "As", "As", "As", "Al", "Al", "Al", "Al", "As", "As", "As", "As", "Al", "Al", "Al", "Al", "As", "As", "As", "As", "As", "Ti", "Ti", "Ti", "Ti", "Ti", "Si", "Si", "Si", "Si", "Si", "Si", "Si", "Si", "Si", "Si", "Ti", "Ti", "Ti", "Ti", "Ti", "Si", "Si", "Si", "Si", "Si", "Si", "Si", "Si", "Si", "Si", "Ti", "Ti", "Ti", "Ti", "Ti", "Si", "Si", "Si", "Si", "Si", "Si", "Si", "Si", "Si", "Si", "Ti", "Ti", "Ti", "Ti", "Ti", "Si", "Si", "Si", "Si", "Si", "Si", "Si", "Si", "Si", "Si", "Ti", "Ti", "Ti", "Ti", "Ti"], "cartesian_positions_angstrom": [[2.003, 4.015, -14.8], [2.789, 6.42, -14.763], [0.393, 7.239, -14.748], [1.217, 1.61, -14.763], [3.614, 0.79, -14.748], [5.206, 5.616, -14.734], [4.426, 3.206, -14.749], [7.608, 4.824, -14.749], [6.827, 2.413, -14.734], [6.017, 8.029, -14.69], [3.556, 4.795, -12.844], [0.45, 3.233, -12.845], [2.003, 8.028, -12.818], [6.796, 6.383, -12.702], [5.24, 1.646, -12.7], [6.018, 4.015, -12.203], [1.148, 5.656, -11.898], [2.858, 2.372, -11.9], [7.78, 1.008, -11.611], [4.255, 7.016, -11.608], [5.964, 1.958, -10.07], [6.079, 6.07, -10.071], [1.616, 1.96, -9.898], [2.394, 6.068, -9.898], [6.023, 4.014, -8.622], [6.022, 8.027, -8.514], [2.009, 4.014, -8.517], [2.007, 8.028, -8.482], [4.035, 3.956, -7.121], [8.01, 4.071, -7.121], [4.04, -0.008, -7.08], [8.003, 8.035, -7.08], [4.012, 5.984, -5.699], [4.023, 1.99, -5.665], [8.018, 6.037, -5.664], [8.029, 2.043, -5.699], [6.021, 2.007, -4.257], [6.021, 6.021, -4.257], [2.007, 2.007, -4.257], [2.007, 6.021, -4.257], [6.021, 4.014, -2.838], [6.021, 0.0, -2.838], [2.007, 4.014, -2.838], [2.007, 0.0, -2.838], [0.0, 0.0, -1.419], [0.0, 4.014, -1.419], [4.014, 0.0, -1.419], [4.014, 4.014, -1.419], [0.0, 2.007, 0.0], [0.0, 6.021, 0.0], [4.014, 2.007, 0.0], [4.014, 6.021, 0.0], [2.007, 6.021, 1.419], [2.007, 2.007, 1.419], [6.021, 6.021, 1.419], [6.021, 2.007, 1.419], [2.007, 0.0, 2.838], [2.007, 4.014, 2.838], [6.021, 0.0, 2.838], [6.021, 4.014, 2.838], [4.014, 4.014, 4.257], [4.014, 0.0, 4.257], [8.028, 4.014, 4.257], [8.028, 0.0, 4.257], [4.013, 6.02, 5.709], [4.013, 2.007, 5.677], [8.026, 6.02, 5.629], [8.026, 2.007, 5.706], [1.952, 6.091, 7.087], [6.073, 5.95, 7.088], [2.024, 2.116, 7.123], [6.002, 1.897, 7.124], [2.184, 0.09, 8.492], [5.839, 3.923, 8.494], [1.802, 4.137, 8.563], [6.22, 7.902, 8.564], [4.16, 7.377, 9.84], [3.861, 4.665, 9.841], [0.273, 0.084, 9.985], [7.751, 3.929, 9.987], [8.02, 2.005, 11.598], [1.467, 6.835, 11.87], [6.544, 5.2, 11.873], [3.264, 3.592, 11.935], [4.748, 0.416, 11.937], [4.005, 6.018, 12.741], [2.407, 1.212, 12.814], [5.604, 2.795, 12.815], [7.174, 7.579, 12.849], [0.837, 4.455, 12.848], [3.199, 7.627, 14.771], [4.811, 4.407, 14.771], [1.595, 2.801, 14.784], [0.782, 0.402, 14.779], [6.415, 1.205, 14.784], [7.228, 3.603, 14.779], [5.6, 6.811, 14.787], [2.411, 5.222, 14.786], [8.019, 6.016, 14.802], [4.005, 2.003, 14.798], [3.204, 3.613, 16.795], [6.406, 5.212, 16.794], [4.806, 0.392, 16.795], [1.604, 6.82, 16.794], [8.018, 2.002, 16.804], [5.608, 2.803, 17.35], [0.792, 4.412, 17.347], [7.218, 7.62, 17.348], [4.005, 6.016, 17.361], [2.401, 1.201, 17.35], [4.807, 4.408, 18.94], [8.019, 6.015, 18.934], [6.413, 1.197, 18.934], [3.202, 7.624, 18.939], [1.597, 2.807, 18.933], [7.215, 3.607, 19.522], [2.399, 5.214, 19.523], [0.795, 0.396, 19.521], [5.611, 6.817, 19.523], [4.004, 2.002, 19.523], [6.413, 5.212, 21.497], [1.597, 6.819, 21.498], [8.019, 2.0, 21.498], [4.808, 0.395, 21.497], [3.202, 3.608, 21.498], [5.611, 2.804, 21.512], [0.793, 4.409, 21.513], [7.217, 7.619, 21.511], [4.004, 6.016, 21.512], [2.4, 1.199, 21.513], [4.807, 4.412, 23.484], [8.019, 6.015, 23.484], [6.414, 1.195, 23.484], [3.202, 7.62, 23.484], [1.596, 2.804, 23.49], [7.214, 3.601, 24.073], [2.399, 5.215, 24.081], [0.795, 0.392, 24.082], [5.61, 6.817, 24.066], [4.007, 2.005, 24.073], [6.407, 5.21, 25.651], [1.597, 6.817, 25.671], [8.017, 1.997, 25.664], [4.814, 0.397, 25.651], [3.203, 3.61, 25.664], [0.778, 4.417, 26.198], [4.012, 6.026, 26.218], [2.415, 1.189, 26.198], [7.209, 7.608, 26.218], [5.61, 2.803, 26.217]]}}], "notes_on_the_results": {"notes": ["in cell 1 the two interfaces together are rich in the semiconductor's anions, as the search could choose among a face's endings and add atoms; a real contact with fewer to draw on could have another barrier", "the search could add or remove atoms at the chemical potentials given, as if from a reservoir, and the interface energy includes what that gained; had the two crystals been their only source, with pure elements left over, the same cells would give 1.66 J/m², or less if those elements reacted in turn"]}, "run_times": ["structure search with the learned potential PET-MAD (150 atoms): 639 s on 16 vCPUs (Intel Xeon).", "r²SCAN relaxation in our DFT code (150 atoms): 96 s on 16 vCPUs (AMD EPYC).", "r²SCAN single point in our DFT code (150 atoms): 1,097 s on 16 vCPUs (Intel Xeon)."]}